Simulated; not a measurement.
{"molecule": "Pd(CO)4", "what": "The cross section and rate for the ionisation of tetracarbonylpalladium by electrons, with its polarisability, in the gas", "formula": "C4O4Pd", "ligands": {"CO": "carbonyl"}, "about": "Each species is calculated as one molecule in vacuum, in its lowest form found. Molecules are chosen to fill series, and some have never been made.", "series": ["The ions of M(CO)4, in the gas", "The ions of Pd(CO)ₙ, in the gas"], "method": {"structure": "The lowest form found of the neutral, a singlet, from starts that the learned potential OrbMol-v2 proposed. It was relaxed in ωB97X-D3(BJ), in PySCF.", "cross_section": "The binary-encounter-Bethe (BEB) model of Kim and Rudd (Phys. Rev. A 50, 3954), a formula with no fitted constant, on the binding and kinetic energies of Hartree–Fock orbitals from PySCF 2.15.1. Those are in def2-TZVP. The level with the largest share (100%) of the orbital that ωB97X-D3(BJ)'s ion lacks is moved to ωB97M-V's vertical ionisation energy, as is any that lies above that, and the others keep Hartree–Fock's energies, which are often too deep. The rates depend strongly on those levels, so they're rougher than the peak. It's the total over all the ions that a collision gives, but leaves out excitation followed by autoionisation. Orbitals of like energies are listed together. Atoms beyond Ne have that basis uncontracted, and SBKJC core potentials, after Huo and Kim (Chem. Phys. Lett. 319, 576). Ionisation from those cores is left out.", "on_G₀W₀'s_levels": "The same sum, on ωB97X-D3(BJ)'s orbitals in that basis, with their binding energies from PySCF's G₀W₀ (density-fitted, by analytic continuation), and with no level moved. Each estimates a band of the photoelectron spectrum, without spin–orbit coupling, though beyond about 20 eV a real band often breaks up into satellites. Levels that DFT puts deeper than 40 eV only keep DFT's energies, and are marked so. A level's make-up is Löwdin's, in the free atoms' orbitals.", "dipole_and_polarisability": "ωB97M-V without its VV10 term, in PySCF, with all electrons in x2c-TZVPPall and diffuse functions. The polarisability is the electronic part alone, from the dipole in small static fields."}, "checks_against_measurements": ["On 1 measured peak cross section of a transition metal's compound, BEB on Hartree–Fock's levels is off by 0.30 Å² (2.0%), but that is too few to judge. BEB on G₀W₀'s levels is off by 9.7%.", "The rates, and the cross sections away from the peak, aren't checked.", "On 23 measured first photoelectron bands of transition metals' compounds (mostly closed shells), G₀W₀ is off by a mean of 0.25 eV (2.6%) and at most 0.7 eV, which passes the limit of 5% that was set beforehand. Their deeper levels aren't checked.", "On 16 measured polarisabilities (of hydrides, halides, three metallocenes and OsO4), ωB97M-V is off by a mean of 0.31 Å³ (3.6%), which passes the limit of 6% that was set beforehand, as do its trends. It had no case like this one, so this counts as unchecked."], "vertical_ionisation_energy_eV": {"ωB97M-V": 8.86, "PBE0-D3(BJ)": 8.98, "r²SCAN-D4": 9.17, "B2GP-PLYP-D3(BJ)": 9.27}, "Hartree–Fock_orbitals_[binding_eV,kinetic_eV,electrons]": [[10.2, 69.9, 6, "moved to the ionisation energy"], [12.4, 77.5, 4], [17.7, 53.2, 22], [18.3, 42.7, 2], [22.2, 70.0, 8], [41.5, 78.3, 8], [69.2, 70.3, 6], [108.5, 44.7, 2], [309.9, 436.2, 8], [562.4, 794.4, 8]], "BEB_cross_section_Å²": {"10 eV": 0.348, "12 eV": 0.98, "15 eV": 2.05, "20 eV": 4.17, "30 eV": 8.98, "50 eV": 13.7, "70 eV": 15.4, "100 eV": 15.8, "200 eV": 13.7, "500 eV": 8.61, "1000 eV": 5.38}, "its_peak": {"eV": 94, "Å²": 15.8}, "BEB_rate_coefficient_for_Maxwellian_electrons_m³_per_s": {"kT = 2 eV": {"value": 4.7e-16, "with_the_methods'_highest_and_lowest_ionisation_energies": [3.7e-16, 4.7e-16]}, "kT = 3 eV": {"value": 3.1e-15, "with_the_methods'_highest_and_lowest_ionisation_energies": [2.6e-15, 3.1e-15]}, "kT = 5 eV": {"value": 1.8e-14, "with_the_methods'_highest_and_lowest_ionisation_energies": [1.6e-14, 1.8e-14]}, "kT = 10 eV": {"value": 9.2e-14, "with_the_methods'_highest_and_lowest_ionisation_energies": [8.8e-14, 9.2e-14]}}, "on_G₀W₀'s_levels": {"G₀W₀_levels_[binding_eV,kinetic_eV,electrons,make-up]": [[8.9, 69.2, 6, "57% Pd 4d"], [10.6, 77.6, 4, "88% Pd 4d"], [15.4, 55.1, 6, "25% C 2s, 25% Pd 4d"], [16.2, 46.5, 2, "32% C 2p, 29% O 2p"], [16.4, 54.5, 16, "66% O 2p, 28% C 2p"], [19.4, 69.2, 8, "52% O 2p"], [35.4, 79.4, 8, "57% O 2s"], [61.3, 70.9, 6, "99% Pd 4p", "DFT's"], [96.6, 45.5, 2, "97% Pd 4s", "DFT's"], [283.4, 435.4, 8, "99% C 1s", "DFT's"], [525.7, 793.7, 8, "100% O 1s", "DFT's"]], "BEB_cross_section_Å²": {"10 eV": 0.327, "12 eV": 1.13, "15 eV": 2.35, "20 eV": 5.4, "30 eV": 10.9, "50 eV": 16.0, "70 eV": 17.7, "100 eV": 18.0, "200 eV": 15.4, "500 eV": 9.61, "1000 eV": 5.98}, "its_peak": {"eV": 90, "Å²": 18.1}, "BEB_rate_coefficient_for_Maxwellian_electrons_m³_per_s": {"kT = 2 eV": 5.3e-16, "kT = 3 eV": 3.6e-15, "kT = 5 eV": 2.2e-14, "kT = 10 eV": 1.1e-13}, "agreement": "Its first level, at 8.92 eV, is within 1% of ωB97M-V's vertical ionisation energy without its spin–orbit shift. Its peak is 14% above that on Hartree–Fock's levels, and its rate at kT = 3 eV is 18% above theirs."}, "in_ωB97M-V": {"dipole_moment_D": 0.0, "mean_polarisability_Å³": 13.7}, "atoms_in_ωB97X-D3(BJ)_Å": "Pd 0.000 0.000 0.000; C -1.945 -0.551 0.134; O -3.031 -0.860 0.205; C 0.612 0.786 1.765; O 0.957 1.224 2.748; C 0.211 1.386 -1.463; O 0.332 2.160 -2.278; C 1.129 -1.623 -0.444; O 1.759 -2.528 -0.693", "run_times": ["ωB97X-D3(BJ) relaxations of a neutral species, with its vibrations, and its single points in four functionals and with spin–orbit coupling, and its ions at that structure, its Hartree–Fock orbitals and its dipole in small fields, in PySCF (9 atoms): 1,266 s on 8 vCPUs (AMD EPYC).", "ωB97X-D3(BJ) single points of a neutral and its cation, with the neutral's Hartree–Fock orbitals and G0W0 levels, in PySCF (9 atoms): 188 s on 8 vCPUs (AMD EPYC)."]}